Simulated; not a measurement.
{"property": "binding of a point defect to a dislocation", "host": "GaP", "host_structure": "zinc-blende", "dislocation": "30° Shockley partial", "burgers_vector": "1/6⟨112⟩, 2.23 Å long", "line": "⟨110⟩", "glide_plane": "{111}", "core": "Ga core", "form": "glide set, with its core atoms paired along the line", "defect": "Se in place of P", "series": ["Substitutes for P, and its vacancy, at the 30° Shockley partial (Ga core) in GaP, by defect", "Se in place of P at the dislocations of GaP, by dislocation"], "definition": "The defect's energy in the perfect crystal less that at its best place found at the core, each over the same cell without it, so that a positive value means attraction. The defect is defined by the atoms added and removed, and may take any shape. The main value has the Fermi level at the middle of each method's own gap, and on each side the charge that HSE06 makes stable there, among those found. The cores' own bands keep their filling.", "cell": "A periodic cell of 576 atoms, 15.4 Å long along the line, has two straight dislocations of opposite sign, joined by a ribbon of intrinsic stacking fault. Each lies 19 Å from the nearest other, and the cell was strained to cancel its mean stress, except along the line. The two cores are chemically unlike, and can carry opposite charges, which shifts each one's electrostatic potential. One dislocation takes the defect.", "method": "Plane-wave PAW DFT in our DFT code, at 0 K, with no vibrations or spin–orbit coupling. Every run has a cutoff of 330 eV (the middle of its fade, and below the program's default for many elements) and Gaussian smearing of 0.01 eV. r²SCAN relaxed the structures, at its own lattice. The values in HSE06 and a dielectric-dependent r²SCAN hybrid (10.7% exact exchange, which is 1/ε∞ in r²SCAN) are single points on those. Each supercell's energy follows our DFT code's search for lower electronic states, magnetic ones included. The reference is a perfect supercell of 576 atoms with the same length along the line. Forces are under 0.02 eV/Å, at the k-point (¼, ¼, ¼). Charged cells have Kumagai and Oba's correction, with r²SCAN's static permittivity (a mean of 11.4), and the two cells are aligned by the potential at the atoms farthest from the cores. A charge counts only where our own test finds its carriers bound to the defect, and not spread through the cell or along a core. A carrier that only a hybrid's own relaxation would trap is missed.", "search": "At the core the learned potential PET-MAD made 68 relaxations, from unlike sites and from random leaps. At each charge of the main search another learned potential relaxed 48 starts. DFT relaxed 15 structures: the lowest of those and some sites picked for their strain or bonding, and at other charges its own lowest and some with a bond opened. The perfect crystal was searched likewise, with 6 in DFT.", "known_errors": "This kind of calculation missed its small check against measurements. In Si, r²SCAN binds neutral O 44% and neutral B 90% more strongly than measured, and neutral Au 53% more weakly, though measurements average over sites. A weaker check of sites, mostly against images of nitride alloys, passed with 9 of 10: in eight cases in GaN, AlN and diamond (four from one experiment) r²SCAN puts the solute on the observed side of the core, as its size alone would, and in GaN it picks the dislocation that gathers more Al, but not the one that gathers more Mg. Binding energies in other hosts, and the charge levels, are unchecked. In 15 repeats, a cell with 1.8 times the atoms changed r²SCAN's binding by 0.025 eV (3%) on average, and by up to 0.08 eV (20%) for a charged dopant in GaAs. In 5, a longer line changed it by 0.016 eV (1%) on average. In 29 random cases, two searches from different seeds, one twice as wide and neither with exchanges of atoms, gave main values within 0.05 eV in 25. For a vacancy and an interstitial in SiC they differed by 0.6 and 0.7 eV (19 and 66%). In 6 cases the energy at some charge differed by over 0.1 eV, so the other charges and the levels are less sure. On 67 bindings in 14 semiconductors, r²SCAN in VASP differed by 0.024 eV (2%) on average, and at most by 0.18 eV (43%), for Cu in InP. That leaves out five in which VASP ended in another spin state, and those in which it gave no value. In 58 tests of r²SCAN, PBEsol and RPBE on small cells, these settings gave forces within 0.5% of those at 600 eV with the default cores.", "doubts": ["A charged defect's binding here includes the electrostatic potential of a charged line, which depends on the distance to the other core, and in a real crystal on its screening."], "charge": {"at_the_core": 1, "in_the_perfect_crystal": 1}, "binding_energy_eV": {"r²SCAN": 0.37, "HSE06": 0.37, "dielectric-dependent r²SCAN hybrid": 0.38}, "agreement": "All find attraction. They span 0.01 eV, or 3% of their mean size.", "by_charge": {"+2": {"r²SCAN at the core": "4 Ga at 2.52–2.58 Å, 1.0 μB, but not stable while the clean core is neutral, so the core itself may hold these carriers", "r²SCAN in the perfect crystal": "not calculated"}, "+1": {"r²SCAN at the core": "4 Ga at 2.53–2.58 Å, 0.0 μB", "r²SCAN in the perfect crystal": "4 Ga at 2.53 Å, 0.0 μB", "binding_eV": {"r²SCAN": 0.37, "HSE06": 0.37}}, "0": {"r²SCAN at the core": "changes the other dislocation's bonds, probably by passing carriers to it", "r²SCAN in the perfect crystal": "leaves electrons in a band"}, "−1": {"r²SCAN at the core": "changes the other dislocation's bonds, probably by passing carriers to it", "r²SCAN in the perfect crystal": "3 Ga at 2.47 Å, 0.0 μB, and metastable, as freeing carriers to a band gains 0.35 eV"}, "−3": {"r²SCAN at the core": "not calculated", "r²SCAN in the perfect crystal": "leaves electrons in a band"}}, "charge_levels": {"about": "Transitions between the charges that count, in eV above the perfect crystal's valence edge, so with no shallow, hydrogen-like ones. HSE06 has only the charges that r²SCAN makes stable, or nearly so, in or near its gap, at the core or in the crystal. The core's are given only within the window in which the clean core stays neutral, as judged by the clean array's bands and by opening a bond to trap two carriers.", "r²SCAN": {"crystal's_gap": 1.85, "in_the_perfect_crystal": "none found", "window": [0.42, 1.47], "at_the_core": "none found", "binding_eV_with_the_Fermi_level_at_the_window's_ends": [0.37, 0.37]}, "HSE06": {"crystal's_gap": 2.23, "in_the_perfect_crystal": "none found", "window": [0.71, 1.96], "at_the_core": "none found", "binding_eV_with_the_Fermi_level_at_the_window's_ends": [0.37, 0.37]}}, "by_place": {"about": "r²SCAN's binding at each unlike place that it relaxed, with the charge +1 there and in the perfect crystal.", "columns": ["x from the core's middle (Å)", "y", "the clean site's volume (% over the crystal's)", "nearest atoms", "binding (eV)"], "rows": [[2.0, -0.2, 8.5, "4 Ga at 2.53–2.58 Å", 0.37], [-1.8, -0.2, 7.9, "4 Ga at 2.52–2.58 Å", 0.37], [2.2, -0.3, 0.2, "4 Ga at 2.48–2.55 Å", 0.33], [-0.4, -3.3, 4.5, "4 Ga at 2.48–2.71 Å", 0.23], [-1.0, 6.2, -2.5, "4 Ga at 2.48–2.52 Å", 0.11], [8.5, -9.8, 0.0, "4 Ga at 2.53 Å", -0.01, "between the dislocations"]]}, "structures_in_r²SCAN": {"about": "Of the main states. Atoms are given in Å from the guest, with z along the line, and at the core y normal to {111}. The crystal's nearest neighbours are 2.36 Å apart. A Löwdin charge depends on its basis, and suits only a comparison of the two places.", "clean_core": {"period_ang": 7.71, "in_7.71_ang_of_line": {"rings_of_3_4_5_or_7_atoms": {"5": 3}, "atoms_without_their_four_usual_neighbours": {"Ga bonded to 1 Ga and 3 P": 2}}, "shortest_and_longest_bonds_ang": {"Ga–P": [2.32, 2.46], "Ga–Ga": [2.48, 2.48]}, "least_and_greatest_bond_angle_deg": [88, 128]}, "at_the_core": {"ang_from_the_core's_middle": 2.0, "side": "level with its middle", "clean_site's_Voronoi_volume_percent_over_the_crystal's": 8.5, "clean_site's_neighbours": {"Ga": 4}, "electron's_potential_energy_at_the_clean_site_over_the_far_atoms'_eV": 0.24, "nearest_atoms": "4 Ga at 2.53–2.58 Å", "ang_off_its_site": 0.02, "host_atoms_that_moved_over_0.3_bonds": 0, "Lowdin_charge_e": -0.02, "moment_added_to_the_cell_muB": 0.0, "charge_correction_eV": 0.07, "atoms": ["Se 0.00 0.00 0.00", "Ga 1.29 0.82 -2.01", "Ga -0.19 -2.52 -0.42", "Ga 1.33 0.80 2.05", "Ga -2.05 1.07 1.16", "P 0.97 -3.19 1.52", "P -1.92 3.26 0.40", "P 1.37 3.16 -1.73", "P 0.17 -0.06 -3.87", "P 0.17 -0.06 3.89", "P 3.47 -0.06 1.81", "Ga 0.29 3.97 0.23", "P 3.45 -0.06 -2.00", "P 1.38 3.16 2.13", "P -2.47 -3.11 -0.82", "P -4.01 -0.04 0.67", "P 0.97 -3.20 -2.34", "Ga -1.88 1.00 3.61", "Ga -0.15 -2.39 3.46"]}, "in_the_perfect_crystal": {"nearest_atoms": "4 Ga at 2.53 Å", "ang_off_its_site": 0.0, "host_atoms_that_moved_over_0.3_bonds": 0, "Lowdin_charge_e": 0.01, "moment_added_to_the_cell_muB": 0.0, "charge_correction_eV": 0.07, "atoms": ["Se 0.00 0.00 0.00", "Ga -1.19 0.84 2.06", "Ga -1.19 0.84 -2.06", "Ga 2.38 0.84 0.00", "Ga 0.00 -2.53 0.00", "P 0.01 -0.01 3.88", "P 0.01 -0.01 -3.88", "P -1.12 3.17 -1.93", "P 3.35 -0.01 1.95", "P -1.12 3.17 1.93", "P 2.23 3.17 0.00", "P 3.35 -0.01 -1.95", "P -3.36 -0.01 1.93", "P -3.36 -0.01 -1.93", "P 1.12 -3.16 1.95", "P 1.12 -3.16 -1.95", "P -2.25 -3.16 0.00"]}}, "run_times": ["r²SCAN relaxation of the host alone in the dipole's cell, with a search for lower electronic states, in our DFT code (576 atoms): 46 s on one H200.", "a search of a defect's sites and shapes, with the learned potential PET-MAD, 2 runs (576 atoms): 136 to 148 s each on 16 vCPUs (AMD EPYC, Intel Xeon).", "r²SCAN relaxation of the defect in the dipole's cell, with a search for lower electronic states, in our DFT code, 15 runs (576 atoms): 46 to 131 s each on one H100.", "relaxations with a learned potential, and not DFT, 8 runs (576 atoms): 5 to 12 s each on one shared H100.", "HSE06 single point of the defect in the dipole's cell, with a search for lower electronic states, in our DFT code, 2 runs (576 atoms): 107 to 110 s each on one H100.", "HSE06 single point of the host alone in the dipole's cell, with a search for lower electronic states, in our DFT code (576 atoms): 86 s on one H100.", "r²SCAN relaxation of carriers that the clean core traps, in the dipole's cell, with a search for lower electronic states, in our DFT code, 2 runs (576 atoms): 43 to 76 s each on one H100.", "HSE06 single point of carriers that the clean core traps, in the dipole's cell, with a search for lower electronic states, in our DFT code (576 atoms): 87 s on one H100.", "dielectric-dependent r²SCAN hybrid single point of the defect in the dipole's cell, with a search for lower electronic states, in our DFT code (576 atoms): 136 s on one H100.", "dielectric-dependent r²SCAN hybrid single point of the host alone in the dipole's cell, with a search for lower electronic states, in our DFT code (576 atoms): 116 s on one H200.", "r²SCAN relaxation of the host alone in the perfect supercell, with a search for lower electronic states, in our DFT code (576 atoms): 35 s on one H200.", "r²SCAN relaxation of the defect in the perfect supercell, with a search for lower electronic states, in our DFT code, 6 runs (576 atoms): 45 to 127 s each on one H100.", "HSE06 single point of the defect in the perfect supercell, with a search for lower electronic states, in our DFT code, 2 runs (576 atoms): 114 to 119 s each on one H100.", "HSE06 single point of the host alone in the perfect supercell, with a search for lower electronic states, in our DFT code (576 atoms): 79 s on one H200.", "dielectric-dependent r²SCAN hybrid single point of the defect in the perfect supercell, with a search for lower electronic states, in our DFT code (576 atoms): 140 s on one H100.", "dielectric-dependent r²SCAN hybrid single point of the host alone in the perfect supercell, with a search for lower electronic states, in our DFT code (576 atoms): 112 s on one H200."]}